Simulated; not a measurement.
{"formula": "TaVMo3", "space_group": "Cmcm", "property": "optical response and colour of a metal", "method": {"name": "r²SCAN", "program": "dft", "known_error": "In our tests on 21 metals, its reflectance near 633 nm missed the measured one by 4 percentage points in the median, but by 19 to 28 in copper, TiN and AuAl₂, and in an earlier test by 38 in VN."}, "notes": ["The spectrum is that of independent particles, without local fields or spin–orbit coupling. The free electrons' damping isn't calculated, but taken as 0.1 eV. The transitions between bands are smeared by 0.1 eV, and their lifetimes, which would smooth peaks and dips, are left out.", "A reflectance is a flat surface's at normal incidence, and the colour is that of its mirror reflection in daylight. They and ε are means over polarisations. The film is free-standing and has that mean ε, and the sunlight is AM1.5G. The sphere is far smaller than the wavelength, and a value for a range is a mean over photon energy.", "The lowest plasmon is taken as the first energy at which ε₁ rises through zero with an ε₂ under 2, or under 5 if that zero is sharp. The strongest peak of energy loss can lie far higher. Over 8 eV ε₁ often grazes zero, so the plasmon can be many eV wide, and another zero could have counted. Its energy hasn't been tested against measurement."], "structure": {"cell": {"a": 4.431, "b": 15.701, "c": 4.466}, "sites": [["Ta", "4c", 0, 0.0532, 0.25], ["V", "4c", 0, 0.2487, 0.25], ["Mo", "4c", 0, 0.4466, 0.25], ["Mo", "4c", 0, 0.6542, 0.25], ["Mo", "4c", 0, 0.8474, 0.25]], "relaxed_in": "r²SCAN", "starting_structure": "a calculated one from the Alexandria database"}, "values": {"unscreened_plasma_energy_of_free_electrons_eV": 6.78, "least_unscreened_plasma_energy_over_polarisations_eV": 6.13, "polarisation_of_plasmon_and_onset": "along c", "lowest_plasmon_eV": 11.17, "interband_onset_eV": null, "reflectance_percent": {"450 nm": 60, "550 nm": 60, "633 nm": 61, "650 nm": 61}, "permittivity_at_633_nm": {"ε1": -1.8, "ε2": 29}, "interband_ε2": {"0.5 eV": 69, "0.75 eV": 49, "1 eV": 37, "1.25 eV": 38, "1.5 eV": 33, "2 eV": 28, "3 eV": 21, "5 eV": 18}, "plasmonic_quality_−ε1/ε2_at_633_nm": 0.06, "colour_CIELAB": {"L*": 82, "a*": 0, "b*": 0, "C*": 0}, "sunlight_absorbed_by_an_opaque_piece_percent": 33, "daylight_through_a_10_nm_film_percent": 14, "width_of_hyperbolic_range_eV": 0.0, "absorption_of_a_small_sphere_in_water_um2_per_um3": {"400 to 700 nm": 10, "700 to 1350 nm": 3.8}, "mean_interband_ε2_from_800_to_2500_nm": 43}, "ground_state": {"method": "r²SCAN", "program": "dft", "energy_above_hull_meV_per_atom": 50, "magnetic_order": "none"}, "notes_on_the_results": {"notes": ["The free electrons' plasma energy is 6.78 eV (6.8 along a, 6.1 along b and 7.3 along c). The plasmon is given for light polarised along c, where the crystal conducts best. That polarisation's ε₁ first rises through zero at 3.71 eV, but with an ε₂ of 19 that is too damped to count as a plasmon. The lowest zero that is sharp, or has little loss, is the plasmon at 11.17 eV.", "For light polarised along c, the ε₂ of the transitions between bands is already over 1 at 0.3 eV, the lowest energy that is looked at, so no onset is given. A clear window, in which it stays under 1 just above the plasmon, is looked for only where the plasmon lies under 5 eV.", "The absorption of a small sphere of it in water has no strong, clear peak between 0.5 and 5 eV, but rises to 26 μm² per μm³ by 5 eV. The sphere's plasmon needs ε₁ near −3.5 and a small ε₂.", "From 3.28 eV to 3.70 eV, ε₁ is negative for one polarisation and positive for another, and that is the widest of several such stretches. But to count as hyperbolic it has to be larger in size than ε₂ in both, and no such range is 0.05 eV wide. Within that stretch it comes nearest at 3.51 eV, where ε is 1.5 + 20i along a, 0.50 + 21i along b and −1.4 + 19i along c."]}, "run_times": {"this_property": ["r²SCAN single point with independent-particle optics (10 atoms, 400 k-points, 100-point k-mesh for the optics, 168 bands, k·p interpolation between the k-points): 2.0 min on 4 vCPUs (AMD EPYC)."]}}